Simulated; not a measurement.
{"series": "Loss of CO from ReCp(CO)2Z (Z neutral) as a neutral molecule, in the gas", "what_changes": "the ligand Z, which stays", "about": "These values are gathered from the members' own records, and the series may have further members that aren't given here. A pair of members is compared in the methods that have both. The methods disagree on it if two put it in opposite orders, each by more than any stated margin, and it's otherwise too close to tell if one is within that margin. Signs are counted likewise. A percentage is null where the mean size is within the margin. Agreement between methods doesn't show that they're right.", "quantities": [{"quantity": "the reaction's enthalpy at 298 K, in kJ/mol"}, {"quantity": "the length of the bond that breaks, in Å", "methods_and_checks": ["Relaxed in PBE0-D3(BJ), in the DFT code. On 33 measured gas-phase bond lengths, PBE0-D3(BJ) is off by a mean of 0.009 Å (0.5%), and passes the marks that were set beforehand."], "members": [{"member": "ReCp(C2H4)(CO)2 (Z = C2H4, ethylene)", "PBE0-D3(BJ)": 1.894}, {"member": "ReCp(vtms)(CO)2 (Z = vtms, vinyltrimethylsilane)", "PBE0-D3(BJ)": 1.898}, {"member": "ReCp(C2Me2)(CO)2 (Z = C2Me2, 2-butyne)", "PBE0-D3(BJ)": 1.892}, {"member": "ReCp(CO)2(N2) (Z = N2, dinitrogen)", "PBE0-D3(BJ)": 1.904}, {"member": "ReCp(CO)2(CNMe) (Z = CNMe, methyl isocyanide)", "PBE0-D3(BJ)": 1.898}, {"member": "ReCp(CO)2(PF3) (Z = PF3, trifluorophosphine)", "PBE0-D3(BJ)": 1.906}, {"member": "ReCp(CO)2(PH3) (Z = PH3, phosphine)", "PBE0-D3(BJ)": 1.895}, {"member": "ReCp(CO)2(PMe3) (Z = PMe3, trimethylphosphine)", "PBE0-D3(BJ)": 1.888}, {"member": "ReCp(CO)2(PEt3) (Z = PEt3, triethylphosphine)", "PBE0-D3(BJ)": 1.887}, {"member": "ReCp(CO)2(NH3) (Z = NH3, ammine)", "PBE0-D3(BJ)": 1.884}, {"member": "ReCp(CO)2(NMe3) (Z = NMe3, trimethylamine)", "PBE0-D3(BJ)": 1.88}, {"member": "ReCp(CO)2(py) (Z = py, pyridine)", "PBE0-D3(BJ)": 1.885}, {"member": "ReCp(CO)2(NCMe) (Z = NCMe, acetonitrile)", "PBE0-D3(BJ)": 1.891}, {"member": "ReCp(CO)2(OH2) (Z = OH2, aqua)", "PBE0-D3(BJ)": 1.885}, {"member": "ReCp(CO)2(thf) (Z = thf, tetrahydrofuran)", "PBE0-D3(BJ)": 1.884}, {"member": "ReCp(CO)2(SMe2) (Z = SMe2, dimethyl sulfide)", "PBE0-D3(BJ)": 1.89}]}]}